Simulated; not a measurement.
{"material": "amorphous Al₀.₈Si₀.₂O₁.₆ on monolayer WSe₂", "family": "amorphous insulators on monolayer channels", "design": {"channel": "WSe2", "host": "Al", "guest": "Si", "share": 0.2, "nitrogen": 0}, "what": "one periodic stack of amorphous Al₀.₈Si₀.₂O₁.₆ and monolayer WSe₂, with two interfaces", "formula": "Al44W12H8O92Se24Si11", "method": "A stack is periodic, with one perfect trigonal prismatic sheet of 12 formula units between the two faces of a film of the insulator. The film was melted and quenched alone by the learned potential PET-MAD, with every mass set to 25 u, and four hydrogens on each face, which extra anions balance (two H₂O in an oxide). Restraints kept it within 21 Å, the anions apart, and each hydrogen on an anion near its face. That potential, with D3's dispersion, laid the sheet on the film and set the stack's height. Then r²SCAN+rVV10 relaxed its atoms for up to about eight steps at Γ, and r²SCAN at one other k-point lined up the sheet and the film's middle by the potentials at their atoms. The insulator's edges are medians over 6 cells of the glass alone, which PET-MAD quenched and r²SCAN relaxed. They are from PBE0 with 1/ε∞ of exact exchange, in one snapshot of PET-MAD's zero-point and 300 K vibrations. The sheet is cut from the 2H crystal, as r²SCAN+rVV10 relaxes that. Its edges are the free sheet's in HSE06, each moved as spin–orbit coupling moves r²SCAN's. The code is our DFT code, but for the crystal, the spin–orbit shifts and the glass's ε∞, which are VASP's.", "check_against_measurements": {"summary": "This method failed its check, against 20 barriers for holes by photoemission on MoS₂ and WS₂ of one or more layers. A change of insulator was 1.31 eV off (root mean square), where 0.5 was allowed and predicting no change gives 1.28. The values were 1.0 eV off, and the worst, one each of TiO₂ and ZnO, 2.5 eV. Three changes of channel on silica were 0.95 eV off, against 0.57. Six conduction edges by internal photoemission were from 0.4 eV too low to 1.4 eV too high. These figures are from before hydrogen was tethered to the anions in the melt. The channel's gap, which the barrier for electrons subtracts, is unchecked, as are the density, the permittivity and the bonds.", "properties": {}}, "caveats": ["The barriers rest on the dipoles of the film's faces, which the potential and the assumed amount of hydrogen set, and the standard errors leave that out. The potential feels no long-range field, and nothing keeps a film unpolarised. So a stack's barriers are for the film's middle, between faces whose own can differ by 2 eV. An insulator that is grown on a sheet may meet it quite differently, and its screening of the sheet's gap isn't included.", "A stack has a gap if r²SCAN gives it over 0.3 eV at its one k-point. The others are averaged in, and the mean is unsound if they are the majority.", "By our own rule, a cell is partly crystallised if its cations' strongest Bragg peak is over half a perfect crystal's. Glassy ones have 0.15 to 0.4 of it, and some lie between.", "The hybrid's gaps of these glasses can miss those of real films by about 2 eV either way. Silica's is 9.9 eV against a measured 8.9 (Afanas'ev and Stesmans, 2000).", "The quick quench leaves defects in some films, such as molecules of water, or silicon with under four anions."], "this_stack": {"electron_barrier_ev": 1.32, "hole_barrier_ev": 4.45, "r2scan_gap_at_one_k_point_ev": 2.272}, "mean_of_all_stacks": {"electron_barrier_ev": 1.644, "hole_barrier_ev": 4.126, "percent_with_a_gap": 100.0}, "partly_crystallised": false, "strongest_bragg_peak_of_the_cations": 0.219, "closest_pair_across_without_hydrogen": {"atoms": "Se–O", "angstrom": 3.1}, "hydrogens_on_no_anion": 0, "oxygens_with_two_or_more_hydrogens": 0, "silicons_with_under_four_anions": 0, "quench_ps": 14.7, "structure_from_learned_potential": {"lattice_angstrom": [[11.424, 0.0, 0.0], [-5.712, 9.894, 0.0], [0.0, 0.0, 26.536]], "sites_fractional": [["W", 0.1541, 0.6742, 0.0642], ["Se", 0.8191, 0.3393, 0.0016], ["Se", 0.8189, 0.3394, 0.1273], ["W", 0.3198, 0.0068, 0.0644], ["Se", 0.9856, 0.6739, 0.0025], ["Se", 0.9851, 0.6734, 0.1259], ["W", 0.1534, 0.1736, 0.0646], ["Se", 0.8198, 0.8402, 0.0014], ["Se", 0.8193, 0.8406, 0.1268], ["W", 0.321, 0.5067, 0.0645], ["Se", 0.9867, 0.1733, 0.0017], ["Se", 0.9861, 0.1735, 0.1272], ["W", 0.4864, 0.8397, 0.0642], ["Se", 0.1538, 0.506, 0.0021], ["Se", 0.1528, 0.5069, 0.1264], ["W", 0.4863, 0.34, 0.0645], ["Se", 0.1532, 0.0072, 0.0019], ["Se", 0.1535, 0.0073, 0.1272], ["W", 0.6533, 0.6734, 0.0642], ["Se", 0.3201, 0.3398, 0.0017], ["Se", 0.3201, 0.3403, 0.1274], ["W", 0.8196, 0.0066, 0.0642], ["Se", 0.4867, 0.673, 0.0014], ["Se", 0.4872, 0.6737, 0.1271], ["W", 0.6528, 0.1731, 0.0644], ["Se", 0.3198, 0.8401, 0.0014], ["Se", 0.3202, 0.8403, 0.1268], ["W", 0.8176, 0.5047, 0.0643], ["Se", 0.4864, 0.1735, 0.0016], ["Se", 0.4864, 0.1735, 0.1272], ["W", 0.9863, 0.8422, 0.0644], ["Se", 0.6527, 0.5062, 0.0014], ["Se", 0.6526, 0.5064, 0.1271], ["W", 0.9852, 0.3392, 0.0643], ["Se", 0.6531, 0.0065, 0.0015], ["Se", 0.6528, 0.0063, 0.127], ["Si", 0.3104, 0.3421, 0.4777], ["Si", 0.9219, 0.3017, 0.5123], ["Al", 0.8361, 0.2982, 0.7848], ["Al", 0.2191, 0.5655, 0.5309], ["O", 0.9443, 0.1666, 0.5015], ["O", 0.4673, 0.3204, 0.3666], ["O", 0.0097, 0.0436, 0.5916], ["O", 0.3725, 0.6329, 0.5755], ["Al", 0.0612, 0.2448, 0.2703], ["O", 0.5899, 0.5, 0.6258], ["Al", 0.4521, 0.9752, 0.6689], ["Al", 0.4511, 0.808, 0.7398], ["O", 0.6126, 0.8135, 0.7524], ["O", 0.1129, 0.6216, 0.8024], ["Al", 0.0749, 0.5142, 0.2574], ["O", 0.3677, 0.5028, 0.6637], ["Si", 0.0656, 0.7228, 0.3931], ["O", 0.7357, 0.4605, 0.4099], ["O", 0.4005, 0.0944, 0.5283], ["O", 0.3327, 0.0983, 0.4194], ["O", 0.6757, 0.6229, 0.7247], ["O", 0.2202, 0.2992, 0.4287], ["Si", 0.1795, 0.9456, 0.7198], ["Al", 0.2221, 0.7693, 0.4841], ["O", 0.0642, 0.8466, 0.5883], ["Al", 0.4788, 0.6247, 0.5292], ["Si", 0.7421, 0.8888, 0.6312], ["Al", 0.0973, 0.0056, 0.2927], ["Al", 0.0342, 0.2413, 0.7844], ["O", 0.8421, 0.5854, 0.5798], ["O", 0.3095, 0.6185, 0.7447], ["O", 0.6995, 0.677, 0.4327], ["O", 0.2543, 0.5606, 0.849], ["O", 0.016, 0.5622, 0.3913], ["O", 0.3857, 0.2349, 0.6057], ["O", 0.1883, 0.1154, 0.3484], ["Al", 0.4268, 0.262, 0.5363], ["Al", 0.5267, 0.8567, 0.3377], ["Al", 0.0118, 0.634, 0.7563], ["O", 0.8525, 0.1511, 0.7625], ["O", 0.1947, 0.8061, 0.3573], ["O", 0.7927, 0.2765, 0.3638], ["Si", 0.6074, 0.669, 0.7697], ["O", 0.5569, 0.3948, 0.2598], ["O", 0.7039, 0.7097, 0.8191], ["O", 0.3722, 0.3138, 0.7059], ["O", 0.8854, 0.4487, 0.7459], ["Al", 0.4333, 0.7697, 0.446], ["O", 0.6432, 0.1766, 0.2673], ["O", 0.9194, 0.9136, 0.3076], ["Al", 0.5664, 0.3394, 0.4235], ["Si", 0.3449, 0.152, 0.363], ["O", 0.3425, 0.486, 0.5013], ["O", 0.1567, 0.895, 0.2715], ["O", 0.45, 0.7462, 0.3846], ["O", 0.3853, 0.0955, 0.316], ["O", 0.3914, 0.8984, 0.4659], ["O", 0.5472, 0.1151, 0.6221], ["O", 0.5769, 0.0277, 0.3542], ["Al", 0.8664, 0.0531, 0.4482], ["O", 0.1016, 0.7785, 0.4509], ["Al", 0.4285, 0.2169, 0.7347], ["O", 0.5818, 0.1936, 0.4389], ["O", 0.1041, 0.1277, 0.2532], ["O", 0.5506, 0.7646, 0.489], ["O", 0.9384, 0.7377, 0.3753], ["O", 0.1636, 0.01, 0.7706], ["O", 0.7332, 0.7177, 0.2352], ["Si", 0.7751, 0.621, 0.8338], ["Al", 0.5058, 0.0557, 0.2986], ["Al", 0.7062, 0.7615, 0.4843], ["O", 0.4622, 0.5389, 0.775], ["O", 0.123, 0.7852, 0.7244], ["O", 0.2057, 0.606, 0.3037], ["O", 0.1042, 0.1682, 0.8275], ["Al", 0.8988, 0.0285, 0.5448], ["O", 0.8536, 0.9217, 0.4893], ["Al", 0.4263, 0.6663, 0.639], ["O", 0.9942, 0.5223, 0.9001], ["O", 0.6081, 0.3415, 0.5521], ["O", 0.1937, 0.7113, 0.5466], ["O", 0.9494, 0.0901, 0.3883], ["O", 0.9841, 0.3399, 0.8223], ["Si", 0.891, 0.5348, 0.6288], ["O", 0.8643, 0.6317, 0.7822], ["Al", 0.7521, 0.7627, 0.2974], ["Al", 0.2564, 0.4842, 0.3041], ["O", 0.3814, 0.8153, 0.7986], ["O", 0.3078, 0.9163, 0.6225], ["Al", 0.0789, 0.4958, 0.8521], ["O", 0.6057, 0.3395, 0.7424], ["O", 0.8307, 0.5884, 0.6761], ["O", 0.3521, 0.0439, 0.7078], ["O", 0.7426, 0.9412, 0.5759], ["O", 0.9097, 0.4125, 0.2693], ["O", 0.4081, 0.2098, 0.8022], ["O", 0.7767, 0.9943, 0.6749], ["O", 0.609, 0.7375, 0.6413], ["Al", 0.2334, 0.113, 0.8221], ["O", 0.4151, 0.5141, 0.3075], ["Al", 0.8007, 0.2591, 0.2952], ["Al", 0.2352, 0.7785, 0.2971], ["O", 0.2643, 0.2382, 0.5232], ["O", 0.0524, 0.6132, 0.6344], ["Al", 0.5893, 0.3086, 0.8118], ["Al", 0.6743, 0.5139, 0.5664], ["Al", 0.4228, 0.0626, 0.4638], ["Al", 0.1541, 0.7655, 0.6021], ["Al", 0.1239, 0.214, 0.3784], ["Al", 0.7117, 0.6501, 0.66], ["O", 0.1012, 0.9761, 0.6745], ["O", 0.2711, 0.6475, 0.4708], ["Al", 0.6896, 0.2593, 0.5901], ["Al", 0.8514, 0.0153, 0.3295], ["O", 0.7928, 0.236, 0.549], ["O", 0.558, 0.995, 0.7235], ["O", 0.2255, 0.0691, 0.884], ["O", 0.8861, 0.157, 0.2915], ["Al", 0.7732, 0.6275, 0.3897], ["Al", 0.5276, 0.4587, 0.3136], ["O", 0.8817, 0.3338, 0.4581], ["Al", 0.7164, 0.0061, 0.7325], ["O", 0.7121, 0.0293, 0.4346], ["Al", 0.4203, 0.3784, 0.6458], ["O", 0.6588, 0.4659, 0.8387], ["O", 0.4162, 0.7963, 0.6714], ["Si", 0.0156, 0.9267, 0.6226], ["O", 0.6911, 0.2407, 0.8184], ["Al", 0.6766, 0.1369, 0.4024], ["O", 0.1365, 0.3237, 0.3313], ["O", 0.4677, 0.3563, 0.4722], ["Al", 0.8717, 0.4189, 0.4058], ["O", 0.684, 0.6083, 0.3325], ["O", 0.0631, 0.42, 0.5343], ["Al", 0.3234, 0.4581, 0.7315], ["Al", 0.3867, 0.0777, 0.5955], ["O", 0.8716, 0.6811, 0.8822], ["O", 0.8466, 0.8224, 0.6382], ["O", 0.8007, 0.3736, 0.6337], ["Al", 0.7542, 0.4984, 0.7334], ["O", 0.1469, 0.4094, 0.2445], ["Si", 0.2751, 0.6564, 0.8009], ["O", 0.6357, 0.6282, 0.5351], ["O", 0.4175, 0.8734, 0.2892], ["O", 0.161, 0.3347, 0.745], ["O", 0.6865, 0.872, 0.3203], ["O", 0.1308, 0.678, 0.2323], ["H", 0.6848, 0.6218, 0.2286], ["H", 0.1043, 0.8441, 0.2429], ["H", 0.0855, 0.6909, 0.2038], ["H", 0.5931, 0.3346, 0.2588], ["H", 0.9151, 0.6289, 0.8917], ["H", 0.0737, 0.1539, 0.862], ["H", 0.0462, 0.5664, 0.9297], ["H", 0.2759, 0.0291, 0.8968]]}, "structure_after_r2scan": {"lattice_angstrom": [[11.424, 0.0, 0.0], [-5.712, 9.894, 0.0], [0.0, 0.0, 26.536]], "sites_fractional": [["W", 0.1316, 0.6932, 0.0738], ["Se", 0.7975, 0.3581, 0.0109], ["Se", 0.7971, 0.358, 0.1374], ["W", 0.2987, 0.0255, 0.0736], ["Se", 0.9644, 0.6923, 0.011], ["Se", 0.9642, 0.6927, 0.1365], ["W", 0.1324, 0.1927, 0.0744], ["Se", 0.7981, 0.859, 0.0107], ["Se", 0.7984, 0.8599, 0.137], ["W", 0.2996, 0.5245, 0.0743], ["Se", 0.9654, 0.1921, 0.0113], ["Se", 0.9644, 0.1916, 0.1373], ["W", 0.465, 0.8583, 0.074], ["Se", 0.1323, 0.525, 0.0119], ["Se", 0.1312, 0.5255, 0.1358], ["W", 0.4644, 0.3579, 0.0739], ["Se", 0.1314, 0.0261, 0.011], ["Se", 0.1322, 0.025, 0.1368], ["W", 0.6323, 0.6927, 0.0741], ["Se", 0.2982, 0.3582, 0.011], ["Se", 0.2994, 0.3583, 0.1377], ["W", 0.7981, 0.0252, 0.0739], ["Se", 0.4652, 0.6916, 0.0112], ["Se", 0.4657, 0.6921, 0.1374], ["W", 0.6313, 0.1918, 0.0741], ["Se", 0.2986, 0.8587, 0.0107], ["Se", 0.2987, 0.8594, 0.1367], ["W", 0.7978, 0.5245, 0.0739], ["Se", 0.4652, 0.192, 0.0108], ["Se", 0.4645, 0.1916, 0.1372], ["W", 0.9644, 0.8594, 0.0738], ["Se", 0.6316, 0.5254, 0.011], ["Se", 0.6307, 0.5245, 0.1365], ["W", 0.9633, 0.3576, 0.0741], ["Se", 0.6313, 0.0251, 0.0111], ["Se", 0.6314, 0.0251, 0.1371], ["Si", 0.3131, 0.3366, 0.4754], ["Si", 0.9274, 0.2982, 0.5098], ["Al", 0.8432, 0.2975, 0.7865], ["Al", 0.224, 0.5594, 0.5282], ["O", 0.9469, 0.1616, 0.4993], ["O", 0.4695, 0.3149, 0.3655], ["O", 0.0119, 0.0378, 0.5893], ["O", 0.3773, 0.6306, 0.5736], ["Al", 0.059, 0.2406, 0.2669], ["O", 0.5936, 0.4943, 0.6251], ["Al", 0.4593, 0.9722, 0.6655], ["Al", 0.4583, 0.8079, 0.7373], ["O", 0.6186, 0.8123, 0.7511], ["O", 0.1209, 0.6215, 0.8003], ["Al", 0.08, 0.5111, 0.2557], ["O", 0.3731, 0.4998, 0.6619], ["Si", 0.0652, 0.7147, 0.387], ["O", 0.739, 0.4522, 0.4083], ["O", 0.4059, 0.091, 0.5254], ["O", 0.3306, 0.0922, 0.4185], ["O", 0.6811, 0.6198, 0.725], ["O", 0.2227, 0.2954, 0.4264], ["Si", 0.1876, 0.9427, 0.716], ["Al", 0.223, 0.7598, 0.48], ["O", 0.0689, 0.8423, 0.5847], ["Al", 0.4825, 0.6206, 0.5274], ["Si", 0.7482, 0.883, 0.6307], ["Al", 0.1029, 0.0053, 0.2885], ["Al", 0.0412, 0.2403, 0.7842], ["O", 0.8439, 0.5838, 0.5819], ["O", 0.3167, 0.6186, 0.7423], ["O", 0.7037, 0.6662, 0.4334], ["O", 0.263, 0.5614, 0.8466], ["O", 0.0175, 0.5546, 0.3846], ["O", 0.3903, 0.2302, 0.6035], ["O", 0.194, 0.1141, 0.3451], ["Al", 0.4315, 0.2582, 0.5339], ["Al", 0.5307, 0.8463, 0.3325], ["Al", 0.0213, 0.6374, 0.754], ["O", 0.8596, 0.1515, 0.7617], ["O", 0.1897, 0.8018, 0.3497], ["O", 0.7938, 0.2688, 0.3613], ["Si", 0.6117, 0.6679, 0.7691], ["O", 0.5769, 0.3881, 0.2604], ["O", 0.7092, 0.7099, 0.8186], ["O", 0.3739, 0.3095, 0.7042], ["O", 0.8879, 0.4522, 0.751], ["Al", 0.4379, 0.7645, 0.4427], ["O", 0.6457, 0.174, 0.2642], ["O", 0.9277, 0.9116, 0.3061], ["Al", 0.5696, 0.3326, 0.4215], ["Si", 0.3476, 0.1468, 0.3617], ["O", 0.3455, 0.4799, 0.5005], ["O", 0.1746, 0.9108, 0.2637], ["O", 0.4555, 0.7415, 0.3813], ["O", 0.3955, 0.0903, 0.3173], ["O", 0.3925, 0.8912, 0.4621], ["O", 0.5524, 0.1105, 0.6186], ["O", 0.5865, 0.0186, 0.3489], ["Al", 0.8698, 0.049, 0.4456], ["O", 0.1045, 0.7677, 0.445], ["Al", 0.4299, 0.2102, 0.7313], ["O", 0.5818, 0.184, 0.4348], ["O", 0.1047, 0.126, 0.25], ["O", 0.5535, 0.758, 0.4861], ["O", 0.9358, 0.7284, 0.3714], ["O", 0.1738, 0.0117, 0.766], ["O", 0.7636, 0.7019, 0.236], ["Si", 0.7952, 0.6335, 0.8277], ["Al", 0.51, 0.0488, 0.295], ["Al", 0.7098, 0.7561, 0.483], ["O", 0.4666, 0.5373, 0.7739], ["O", 0.1372, 0.7842, 0.7207], ["O", 0.2193, 0.6029, 0.2995], ["O", 0.1101, 0.163, 0.8257], ["Al", 0.9003, 0.0238, 0.5429], ["O", 0.8554, 0.9172, 0.4874], ["Al", 0.4324, 0.6632, 0.6372], ["O", 0.0032, 0.5318, 0.897], ["O", 0.6135, 0.3392, 0.5502], ["O", 0.1938, 0.7031, 0.5431], ["O", 0.952, 0.0853, 0.3855], ["O", 0.993, 0.3396, 0.8223], ["Si", 0.8935, 0.5297, 0.6298], ["O", 0.8958, 0.6671, 0.7791], ["Al", 0.7661, 0.755, 0.2965], ["Al", 0.2616, 0.4754, 0.2992], ["O", 0.3891, 0.8159, 0.796], ["O", 0.313, 0.9108, 0.6188], ["Al", 0.0881, 0.4984, 0.8512], ["O", 0.6078, 0.3222, 0.7362], ["O", 0.832, 0.5776, 0.6783], ["O", 0.3587, 0.0404, 0.7035], ["O", 0.7459, 0.9349, 0.5753], ["O", 0.9158, 0.4066, 0.2685], ["O", 0.4135, 0.207, 0.7996], ["O", 0.7859, 0.9897, 0.6744], ["O", 0.6149, 0.7321, 0.641], ["Al", 0.2385, 0.1067, 0.8197], ["O", 0.4175, 0.498, 0.3017], ["Al", 0.8025, 0.2533, 0.2926], ["Al", 0.2382, 0.7727, 0.2916], ["O", 0.2679, 0.2323, 0.5209], ["O", 0.0558, 0.6109, 0.6334], ["Al", 0.5943, 0.2981, 0.8056], ["Al", 0.678, 0.5104, 0.5657], ["Al", 0.4236, 0.0554, 0.4609], ["Al", 0.1575, 0.76, 0.599], ["Al", 0.1272, 0.2105, 0.3754], ["Al", 0.7181, 0.6429, 0.66], ["O", 0.1072, 0.9712, 0.6711], ["O", 0.2762, 0.6408, 0.4678], ["Al", 0.6951, 0.2561, 0.5878], ["Al", 0.8534, 0.0084, 0.3262], ["O", 0.7973, 0.2334, 0.546], ["O", 0.5659, 0.9937, 0.7203], ["O", 0.2223, 0.0517, 0.8801], ["O", 0.8849, 0.1495, 0.2889], ["Al", 0.7733, 0.6176, 0.3886], ["Al", 0.5337, 0.4493, 0.3113], ["O", 0.8919, 0.334, 0.4555], ["Al", 0.7243, 0.0061, 0.7312], ["O", 0.7147, 0.0243, 0.4326], ["Al", 0.4234, 0.3734, 0.6442], ["O", 0.6882, 0.4746, 0.8135], ["O", 0.4238, 0.7948, 0.6688], ["Si", 0.0198, 0.9211, 0.6196], ["O", 0.6952, 0.2333, 0.8189], ["Al", 0.6771, 0.1274, 0.3983], ["O", 0.1374, 0.3188, 0.3282], ["O", 0.4714, 0.3513, 0.47], ["Al", 0.8753, 0.4121, 0.4023], ["O", 0.6831, 0.6008, 0.3324], ["O", 0.0684, 0.4143, 0.5329], ["Al", 0.3289, 0.4569, 0.7299], ["Al", 0.3913, 0.0726, 0.5924], ["O", 0.8632, 0.6651, 0.8821], ["O", 0.8525, 0.8161, 0.637], ["O", 0.8074, 0.368, 0.6317], ["Al", 0.7519, 0.4951, 0.7393], ["O", 0.1496, 0.4048, 0.2414], ["Si", 0.2829, 0.6569, 0.7987], ["O", 0.6389, 0.6246, 0.5346], ["O", 0.4219, 0.8675, 0.2848], ["O", 0.1673, 0.3352, 0.7447], ["O", 0.6911, 0.8605, 0.3161], ["O", 0.1209, 0.6775, 0.2376], ["H", 0.7168, 0.6046, 0.2322], ["H", 0.1646, 0.9061, 0.2274], ["H", 0.0566, 0.6982, 0.2225], ["H", 0.6018, 0.3187, 0.2584], ["H", 0.9172, 0.6225, 0.8908], ["H", 0.0788, 0.1443, 0.8602], ["H", 0.0035, 0.5095, 0.9319], ["H", 0.2719, 0.0144, 0.8955]]}, "definitions": "The barrier for holes is the channel's valence edge less the insulator's, and that for electrons is the insulator's conduction edge less the channel's. By our own rule, the glass's valence edge passes over one filled level for every 20 anions, which in oxides usually puts it 0.2 to 0.7 eV under the highest, and with nitrogen can put it further. Its conduction edge passes over up to as many empty levels that are spread over fewer than ten atoms.", "run_times": ["r²SCAN and HSE06 on the channel in our DFT code, 2 runs (3 to 12 atoms): 24 to 45 s each on 16 vCPUs (AMD EPYC, Intel Xeon).", "melt, quench and vibrations of the glass with PET-MAD, 6 runs (117 atoms): 1,820 to 1,961 s each on 4 vCPUs (AMD EPYC).", "r²SCAN relaxation of the glass in our DFT code, 6 runs (117 atoms): 81 to 266 s each on 16 vCPUs (AMD EPYC).", "levels of the glass in our DFT code, once with HSE06 and twice with dielectric-dependent PBE0, 6 runs (117 atoms): 115 to 319 s each on 16 vCPUs (AMD EPYC).", "melt and quench of the film with PET-MAD, 16 runs (155 atoms): 1,679 to 3,395 s each on 4 vCPUs (AMD EPYC, Intel Xeon).", "relaxation of the sheet on the film with PET-MAD and D3, 16 runs (191 atoms): 512 to 1,064 s each on 4 vCPUs (AMD EPYC).", "r²SCAN+rVV10 relaxation of the stack in our DFT code, 16 runs (191 atoms): 76 to 175 s each on 16 vCPUs (AMD EPYC, Intel Xeon)."]}